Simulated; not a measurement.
{"formula": "SrZnSn", "space_group": "P6_3/mmc", "property": "relaxed structure and formation energy", "method": {"name": "r²SCAN", "program": "dft", "known_error": "On alloys and other crystals with few anions or none in our tests, it missed measured formation enthalpies by 0.05 eV per atom and volumes by 1.5% on average."}, "notes": ["A learned potential took the relaxation's first steps, and DFT finished it. No distortion of lower symmetry was looked for, except any that an order of spins or orbitals brings, so the crystal may be unstable against one.", "The values with spin–orbit coupling rest on a further run, with no atom moved. All the others leave it out.", "The hull is built from a list of measured and predicted phases of these elements, in the same method. Most of those were relaxed by a learned potential and then loosely by DFT, which in a few left the potential's cell as it was.", "The states at the Fermi level are averaged over about 0.1 eV.", "r²SCAN puts grey tin, the reference for Sn, about 0.1 eV per atom too far below white tin, the metal (against the real difference in Mehl et al., arXiv:2010.07168). So a metal's formation energy can be about 0.1 eV too high for each Sn atom, as our fit to measured intermetallics also finds, with a wide scatter. That changes its energy above the hull only where elemental Sn is a competing phase."], "caution": "Some of these results are doubtful; see the notes after them.", "structure": {"cell": {"a": 4.605, "c": 9.217}, "sites": [["Sr", "2a", 0, 0, 0], ["Zn", "2c", "1/3", "2/3", 0.25], ["Sn", "2d", "1/3", "2/3", 0.75]], "relaxed_in": "r²SCAN", "before_relaxation": {"source": "a calculated one from the Materials Project", "space_group": "P6_3/mmc", "cell": {"a": 4.608, "c": 9.213}, "sites": [["Sr", "2a", 0, 0, 0], ["Zn", "2c", "1/3", "2/3", 0.25], ["Sn", "2d", "1/3", "2/3", 0.75]]}}, "values": {"formation_energy_eV_per_atom": -0.62, "energy_above_hull_meV_per_atom": 0, "cohesive_energy_eV_per_atom": 2.8, "band_gap_eV": 0.0, "states_at_fermi_level_per_eV_per_atom": 0.13, "unenhanced_sommerfeld_coefficient_mJ_per_K2_per_mol_of_atoms": 0.31, "density_g_per_cm3": 5.33, "volume_Å3_per_atom": 28.21, "magnetic_order": "none", "formation_energy_with_spin_orbit_eV_per_atom": -0.621, "band_gap_with_spin_orbit_eV": 0.0, "states_at_fermi_level_with_spin_orbit_per_eV_per_atom": 0.14, "dimensions_of_bonding": 3, "is_polar": false, "nearest_neighbours_Å": {"Zn–Sn": 2.66, "Sr–Zn": 3.52}, "neighbours": {"Sr": "6 Zn at 3.52 Å and 6 Sn at 3.52 Å", "Zn": "3 Sn at 2.66 Å and 6 Sr at 3.52 Å", "Sn": "3 Zn at 2.66 Å and 6 Sr at 3.52 Å"}, "lowest_mixture_of_other_formulas": [{"formula": "SrSn", "space_group": "Cmcm", "share_of_atoms": 0.562, "formation_energy_eV_per_atom": -0.795, "structure_is_from": "the Materials Project"}, {"formula": "Sr4Zn51", "space_group": "R-3", "share_of_atoms": 0.359, "formation_energy_eV_per_atom": -0.219, "structure_is_from": "the Materials Project"}, {"formula": "SrSn2", "space_group": "P6_3mc", "share_of_atoms": 0.078, "formation_energy_eV_per_atom": -0.604, "structure_is_by_analogy": true}], "energy_above_that_mixture_meV_per_atom": -47}, "notes_on_the_results": {"notes": ["The formation energy is relative to fcc Sr (ferromagnetic in r²SCAN, unlike the real metal; the moments lower it by about 8 meV per atom), hcp Zn and grey Sn.", "Learned potentials relaxed some other structures of this formula and put them higher, and DFT didn't calculate them, so one may still be lower. The nearest is in space group Pnma, and is estimated to lie about 25 meV per atom higher.", "The relaxed crystal is itself among the listed phases, one from the Materials Project, and the Materials Project or the COD lists a sample in its space group.", "No lower state came from starting with parallel spins.", "It has no gap, as the valence and conduction bands overlap, by at least 0.36 eV.", "With spin–orbit coupling it has no gap, as the valence and conduction bands overlap by at least 0.51 eV. Without it there is none, as they overlap by at least 0.36 eV. The two overlaps come from different k-points, so a change in them needn't all be the coupling's."]}, "run_times": {"relaxation_and_ground_state": ["r²SCAN single point, 5 runs (6 atoms): from 6 s (256 k-points, light settings) to 33 s (256 k-points, spin-polarised, light settings) on 4 vCPUs (Intel Xeon), summing to 1.8 min.", "r²SCAN relaxation (6 atoms, 256 k-points, 4 steps): 68 s on 4 vCPUs (Intel Xeon).", "r²SCAN single point with band energies, 2 runs (6 atoms, 405 k-points): 10 s (bands at 114 k-points) and 18 s (bands at 12 k-points) on 4 vCPUs.", "r²SCAN single point with band energies (6 atoms, 405 k-points, bands at 331 k-points): 7 s on 16 vCPUs (AMD EPYC).", "r²SCAN single point with density of states (6 atoms, 196 k-points, 1,568-point k-mesh for the density of states): 26 s on 4 vCPUs (Intel Xeon).", "r²SCAN+SOC single point with density of states (6 atoms, 196 k-points, 1,568-point k-mesh for the density of states): 55 s on 16 vCPUs (AMD EPYC).", "r²SCAN+SOC single point with band energies (6 atoms, 196 k-points, bands at 10 k-points): 56 s on 4 vCPUs (Intel Xeon).", "Together these used 36 vCPU-minutes."]}}